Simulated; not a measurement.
{"formula": "CsAuTiSe3", "space_group": "C2/m", "property": "relaxed structure and formation energy", "method": {"name": "r²SCAN+rVV10", "program": "dft"}, "notes": ["A learned potential took the relaxation's first steps, and DFT finished it. No distortion of lower symmetry was looked for, except any that an order of spins or orbitals brings, so the crystal may be unstable against one.", "The values with spin–orbit coupling rest on a further run, with no atom moved. All the others leave it out.", "The hull is built from a list of measured and predicted phases of these elements, in the same method. Most of those were relaxed by a learned potential and then loosely by DFT, which in a few left the potential's cell as it was.", "In our tests the cohesive energies of 22 transition metals missed by 0.4 eV per atom on average, and a compound carries its elements' errors in proportion.", "A label such as Se1 counts that element's sites, in the structure's order.", "The formation energy is relative to bcc Cs, fcc Au, ω-Ti (lower in r²SCAN+rVV10 than its usual form) and trigonal Se.", "Our list of phases has no other structure of this formula, so none was compared."], "caution": "Some of these results are doubtful; see the notes after them.", "structure": {"cell": {"a": 14.633, "b": 7.614, "c": 7.102, "beta": 109.29}, "sites": [["Cs", "4i", 0.1548, 0, 0.7835], ["Au", "4g", 0, 0.2781, 0], ["Ti", "4i", 0.4314, 0, 0.6417], ["Se", "4i", 0.3906, 0, 0.2829], ["Se", "8j", 0.1441, 0.2412, 0.2905]], "relaxed_in": "r²SCAN+rVV10", "before_relaxation": {"source": "a guess, made by putting other elements into another crystal's structure, and relaxing or resizing it with learned potentials", "space_group": "C2/m", "cell": {"a": 14.618, "b": 7.795, "c": 7.237, "beta": 107.72}, "sites": [["Cs", "4i", 0.1509, 0, 0.7779], ["Au", "4g", 0, 0.2797, 0], ["Ti", "4i", 0.4334, 0, 0.6447], ["Se", "4i", 0.3917, 0, 0.2929], ["Se", "8j", 0.1392, 0.2437, 0.2859]]}}, "values": {"formation_energy_eV_per_atom": -1.07, "energy_above_hull_meV_per_atom": 29, "cohesive_energy_eV_per_atom": 4.01, "band_gap_eV": 0.64, "gap_is_direct": false, "least_direct_gap_eV": 0.81, "density_g_per_cm3": 5.47, "volume_Å3_per_atom": 31.12, "magnetic_order": "none", "formation_energy_with_spin_orbit_eV_per_atom": -1.065, "band_gap_with_spin_orbit_eV": 0.63, "least_direct_gap_with_spin_orbit_eV": 0.8, "dimensions_of_bonding": 3, "is_polar": false, "nearest_neighbours_Å": {"Ti–Se": 2.38, "Au–Se": 2.43, "Cs–Se": 3.72}, "neighbours": {"Cs": "9 Se at 3.72 to 4.09 Å and 2 Au at 3.78 Å [2 more Se at 4.61 Å]", "Au": "4 Se (2 at 2.43 and 2 at 3.40 Å, the nearest two 167° apart), 2 Ti at 2.94 Å and 1 Au at 3.38 Å [AuSe₄, with angles of 90, 97, 120 and 167°]", "Ti": "4 Se (2 at 2.38, 1 at 2.42 and 1 at 2.48 Å), 2 Au at 2.94 Å and 1 Ti at 3.28 Å [TiSe₄, with angles of 96, 104, 111 and 119°]", "Se1": "2 Ti at 2.42 and 2.48 Å (84° apart), 2 Au at 3.40 Å and 3 Cs (2 at 3.87 and 1 at 4.05 Å)", "Se2": "1 Ti at 2.38 Å, 1 Au at 2.43 Å (Ti–Se–Au 75°) and 3 Cs (1 at 3.72, 1 at 3.91 and 1 at 4.09 Å)"}, "lowest_mixture_of_other_formulas": [{"formula": "TiSe2", "space_group": "P-3m1", "share_of_atoms": 0.333, "formation_energy_eV_per_atom": -1.304, "structure_is_from": "the Materials Project"}, {"formula": "CsAu3Se2", "space_group": "P-3m1", "share_of_atoms": 0.333, "formation_energy_eV_per_atom": -0.477, "structure_is_from": "the Materials Project"}, {"formula": "Cs2TiSe3", "space_group": "Cmcm", "share_of_atoms": 0.333, "formation_energy_eV_per_atom": -1.516, "structure_is_by_analogy": true}], "energy_above_that_mixture_meV_per_atom": 29}, "notes_on_the_results": {"notes": ["With a gap as narrow as this crystal's, r²SCAN+rVV10 can put the wrong valley lowest, as it does in Ge.", "Through its 4 Se, Au shares edges with 1 Au and 2 Ti, and corners with 2 Ti. Through its 4 Se, Ti shares edges with 2 Au and 1 Ti, and corners with 2 Au. That count leaves out Cs.", "The relaxed crystal is itself among the listed phases, one built by analogy with a form of CsAuSnSe₃.", "No lower state came from starting with parallel or opposed spins.", "The band gap is indirect, from a point near k = (1, 0, −0.43) to Γ. The least direct gap lies at a point near k = (0.2, 0.03, −0.1). Here k is in the reciprocal axes of the conventional cell.", "At its size, the gap in r²SCAN+rVV10 is typically 20 to 40% too narrow, by our tests, and can be under half the real one."], "on_the_method": {"known_error": "On compounds with a large volume per atom in our tests, it missed measured formation enthalpies by 0.06 eV per atom and volumes by 1.7% on average. Its competing phases and elements may have used any of our builds. Put on one zero, their energies agreed within 0.13 meV per atom in nine of ten, but about one magnetic run in fifty ended in another state."}}, "run_times": {"relaxation_and_ground_state": ["The learned potential PET-MAD, first guess at the structure, which DFT may not use (12 atoms): 10 s on 4 vCPUs (AMD EPYC).", "r²SCAN+rVV10 single point, 3 runs (12 atoms): from 21 s (48 k-points, light settings) to 41 s (30 k-points, spin-polarised) on 4 vCPUs (Intel Xeon), summing to 88 s.", "r²SCAN+rVV10 single point, 3 runs (12 atoms): from 9 s (120 k-points) to 17 s (128 k-points) on 16 vCPUs (Intel Xeon), summing to 40 s.", "r²SCAN+rVV10 relaxation (12 atoms, 48 k-points, 7 steps): 25 s on 16 vCPUs (Intel Xeon).", "r²SCAN+rVV10 single point with band energies, 3 runs (12 atoms, 72 k-points): from 8 s (bands at 10 k-points) to 33 s (bands at 117 k-points) on 16 vCPUs (Intel Xeon), summing to 52 s.", "r²SCAN+rVV10+SOC single point with band energies (12 atoms, 48 k-points, bands at 13 k-points): 25 s on 16 vCPUs (Intel Xeon).", "Together these used 44 vCPU-minutes."]}}